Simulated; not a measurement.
{"formula": "Co3Ir", "space_group": "Pnma", "property": "electric field gradients and quadrupole couplings", "method": {"name": "r²SCAN", "program": "dft", "known_error": "These runs use the DFT code's usual PAW data, as the ground state did."}, "notes": ["The gradients are for atoms at rest. Vzz is the tensor's principal value of largest size. A coupling is the size of eQVzz/h, for the isotope's tabulated quadrupole moment Q (Stone, IAEA, INDC(NDS)-0833, 2021). A site's number counts its element's sites in the structure's order.", "Spin–orbit coupling is left out, which can move the gradients at and beside Ir. In our tests it moved some heavy elements' by next to nothing, and Bi's in Bi₂Se₃ by over half.", "The gradients are those of the magnetic state, whose order, uneven filling of the orbitals or slight distortion can give a site a gradient or an asymmetry that the structure's symmetry forbids. Where it makes a site's atoms differ, the largest is given. An NQR line leaves out the hyperfine field of that order, which would split it.", "The remaining notes are on the crystal's structure and ground state.", "r²SCAN puts the magnetic metals Cr, Fe and Co too low in energy beside many of their compounds, so one that has been made can seem unstable, most of all where that element is among its competing phases.", "r²SCAN can give a metal moments that are too large, or that the real one lacks, and can choose the wrong order."], "caution": "Some of these results are doubtful; see the notes after them.", "structure": {"cell": {"a": 4.485, "b": 8.284, "c": 5.098}, "sites": [["Co", "4c", 0.0783, 0.25, 0.1285], ["Co", "8d", 0.2454, 0.5048, 0.8704], ["Ir", "4c", 0.0737, 0.25, 0.6223]], "relaxed_in": "r²SCAN", "starting_structure": "a calculated one from the Alexandria database"}, "values": {"sites": {"Co1": {"Vzz_1e21_V_per_m2": 2.48, "asymmetry": 0.41, "isotope": "59Co", "quadrupole_coupling_size_MHz": 25.2, "highest_NQR_line_MHz": 5.31}, "Co2": {"Vzz_1e21_V_per_m2": -2.46, "asymmetry": 0.06, "isotope": "59Co", "quadrupole_coupling_size_MHz": 24.9, "highest_NQR_line_MHz": 5.34}, "Ir": {"Vzz_1e21_V_per_m2": -1.41, "asymmetry": 0.42, "Vzz_axis": "at 34° to its shortest bond (to Co)", "isotope": "191Ir", "quadrupole_coupling_size_MHz": 27.9, "highest_NQR_line_MHz": 14.3}}}, "ground_state": {"method": "r²SCAN", "program": "dft", "energy_above_hull_meV_per_atom": 15, "magnetic_order": "ferromagnetic"}, "notes_on_the_results": {"notes": ["By Löwdin's projections in the DFT code, Ir's d orbitals hold 8.06 electrons, and dxy + dx²−y² − (dxz + dyz)/2 − dz² is +0.05, with z along the axis of Vzz. These counts move charge from anions to cations, so they compare only between sites with like neighbours, and to about 0.03 electron. A positive imbalance makes Vzz more positive, but uneven p orbitals, which aren't counted, often outweigh it.", "The gradient at Ir is less sure than the known error says.", "At Co1 and Co2, a coarser mesh of k-points may change the gradient by up to a quarter, or by 0.04 × 10²¹ V/m² where it is small."]}, "run_times": {"this_property": ["r²SCAN single point with electric field gradients (16 atoms, 980 k-points, spin-polarised): 3.6 min on 16 vCPUs (Intel Xeon).", "r²SCAN single point with electric field gradients on a coarser k-mesh as a check (16 atoms, 448 k-points, spin-polarised): 66 s on 16 vCPUs (Intel Xeon).", "r²SCAN single point (16 atoms, 448 k-points, spin-polarised): 66 s on 16 vCPUs (AMD EPYC).", "Together these used 93 vCPU-minutes."]}}